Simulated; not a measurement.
{"formula": "BaZn3Sn4O12", "space_group": "Im-3", "property": "point defect", "of": {"defect": "N on O's site"}, "method": {"name": "HSE06 supercell at one k-point, with the atoms held where r²SCAN left them after a search in PBEsol, and corrected for its size, with a higher spin's energy counted from its closed shell's by a second code", "program": "VASP 6.6.1, with our DFT code for the band gap and the permittivities, our DFT code for the energy of a higher spin against its closed shell, and pydefect 0.10.1 for the correction", "known_error": "Only two deep acceptors' levels were checked, which were 0.06 and 0.13 eV deeper than measured. None of those checks against measurement had a state whose energy was counted from its closed shell's by a second code, as one is here."}, "notes": ["The remaining notes are on the crystal's structure and ground state.", "The gap of an oxide of Zn, Cd, In or tetravalent Sn in r²SCAN is often half the real one."], "caution": "Some of these results are doubtful; see the notes after them.", "values": {"host_band_gap_eV": 2.95, "stable_charges": null, "transition_levels": [{"charges": "+3/+2", "above_valence_band_eV": null, "below_conduction_band_eV": null}, {"charges": "+2/0", "above_valence_band_eV": null, "below_conduction_band_eV": null}, {"charges": "0/-1", "above_valence_band_eV": 2.03, "below_conduction_band_eV": 0.93}]}, "structure": {"cell": {"a": 7.794}, "sites": [["Ba", "2a", 0, 0, 0], ["Zn", "6b", 0, 0.5, 0.5], ["Sn", "8c", 0.25, 0.25, 0.25], ["O", "24g", 0, 0.1814, 0.3104]], "relaxed_in": "r²SCAN", "starting_structure": "a calculated one from the Alexandria database"}, "ground_state": {"method": "r²SCAN", "program": "our DFT code", "energy_above_hull_meV_per_atom": 79, "magnetic_order": "none"}, "notes_on_the_results": {"notes": ["Charges from +3 to −1 were calculated, in a supercell of 80 atoms whose images lie 11.0 Å apart. There, at one mean-value k-point, away from Γ, VASP relaxed 17 defect structures with PBEsol, and then, with r²SCAN, the best at each charge that the defect held. A relaxation stops, often at its first step in the second functional, once it is predicted to gain under 4 meV more in the first or 8 meV in the second, and that gain is counted. One that runs out of steps may have up to 50 meV left. The size correction (after Kumagai and Oba) uses a static permittivity of 22.", "VASP then ran HSE06 on five of the defect's structures and on the perfect cell, with the atoms held. Those are the states that were stable in r²SCAN or might become so, and the hybrid hasn't tested any other charge. The valence-band top is the perfect cell's highest level, moved by r²SCAN's step from its k-point to the true top, and the gap of 3.0 eV is HSE06's by our DFT code. These values leave out spin–orbit coupling, which hardly changes the ground state's gap.", "The level (0/−1) lies 2.03 eV above the valence-band top and 0.93 eV below the conduction-band bottom.", "At a charge of −1, it has 2 Zn at 1.97 to 2.19 Å and 2 Sn at 2.08 Å, where O had 1 Zn at 2.04 Å, 2 Sn at 2.07 Å and 1 Ba at 2.80 Å (of which 1 Ba is now 3.09 Å away), and lies 0.3 Å off the site. At a charge of 0, with one unpaired electron and 81% of the atoms' spin on one N, it has 1 Zn at 1.99 Å, 2 Sn at 2.14 Å and 1 Ba at 2.88 Å, where O had 1 Zn at 2.04 Å, 2 Sn at 2.07 Å and 1 Ba at 2.80 Å. At a charge of +2, with one unpaired electron and 82% of the atoms' spin on one N and one O, it has 1 O at 1.44 Å, 1 Zn at 2.10 Å and 1 Ba at 2.72 Å, where O had 1 Zn at 2.04 Å, 2 Sn at 2.07 Å and 1 Ba at 2.80 Å (of which 2 Sn are now 2.29 Å away), and lies 0.5 Å off the site, and one O atom has moved 0.9 Å towards the defect's site. At a charge of +3, with two unpaired electrons and 76% of the atoms' spin on one N and one O, it has 1 O at 1.32 Å, 1 Zn at 2.12 Å and 1 Ba at 2.74 Å, where O had 1 Zn at 2.04 Å, 2 Sn at 2.07 Å and 1 Ba at 2.80 Å (of which 2 Sn are now 2.44 Å away), and lies 0.6 Å off the site, and one O atom has moved 0.9 Å towards the defect's site.", "Where a closed shell's last filled and first empty orbitals lay close in energy and were at least partly localised, our DFT code relaxed it in r²SCAN both without spin and as a triplet. For the charge of +3, where they lay 0.04 eV apart, the triplet was then relaxed in VASP too, and there it lies 0.49 eV lower than the closed shell, and so takes its place. Our DFT code then ran HSE06 on both spins, each held at its own structure in r²SCAN. The higher spin's energy is VASP's for the closed shell plus our DFT code's difference, and its atoms' spins are our DFT code's, by Hirshfeld's partition. In HSE06 the triplet at +3 is 1.31 eV lower than the closed shell, and takes its place. No state with opposed spins and no net moment was sought.", "At a charge of +3, HSE06 leaves a force of 2.1 eV/Å, net of any in the perfect cell, on an atom, so that state might gain up to some tenths of an eV by relaxing.", "Each charge's spin was chosen at a k-point that splits degenerate levels, and in PBEsol unless another came close there or a triplet was run as above, so a higher one may be the true one. Only the nearest neighbours are listed, so longer bonds may be left out.", "HSE06 often makes so wide a gap too narrow, by a few tenths of an eV or, in the widest, by over 2 eV, so levels may lie further from one edge or both than is given, and one just inside the true gap may be missed.", "With two or more holes, this defect may have a lower structure than the search found, since the atoms around it can then bond or move in more ways than were tried. So the values that this is likeliest to change aren't given, and the others are for the structures that were found."]}, "run_times": {"this_property": ["Our DFT code, r²SCAN single point (20 atoms, 32 k-points): 7 s on 4 vCPUs (Intel Xeon).", "Our DFT code, HSE06 single point with band energies (20 atoms, 32 k-points, bands at 1 k-point): 53 s on 16 vCPUs (Intel Xeon).", "Our DFT code, r²SCAN single point with band energies (20 atoms, 5×5×5 k-mesh, bands at 4 k-points): 11 s on 4 vCPUs (Intel Xeon).", "Our DFT code, r²SCAN DFPT Γ-point phonons, permittivity and Born charges with their ground state (20 atoms, 4×4×4 k-mesh, further k-points of its own for the field's response): 71 s on 16 vCPUs (Intel Xeon).", "Our DFT code, r²SCAN DFPT Γ-point phonons with their ground state (20 atoms, 256 k-points): 1.7 min on 16 vCPUs (Intel Xeon).", "pydefect, finite-size charge corrections, 26 runs: 1 to 3 s each on 4 vCPUs, summing to 63 s.", "Our DFT code, r²SCAN relaxation of a supercell's atoms, to compare its spins, 2 runs (80 atoms, 1 k-point): 94 s (3 steps) and 5.5 min (spin-polarised, 6 steps) on 4 vCPUs (Intel Xeon).", "Our DFT code, HSE06 single point of a supercell, to compare its spins, 2 runs (80 atoms, 1 k-point): 10 min and 10 min (spin-polarised) on 4 vCPUs (Intel Xeon).", "Its runs, timed or not, include those on the perfect crystal, and the semilocal search for the defect's structures."]}}